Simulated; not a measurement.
{"formula": "MgCu2P4", "space_group": "Fddd", "property": "refractive index and optical absorption", "method": {"name": "r²SCAN by independent particles, moved to HSE06's gap, without excitons, local fields, phonons or spin–orbit coupling", "program": "dft", "known_error": "In our tests on 54 crystals with direct gaps over 1.2 eV, it missed the refractive index measured below the gap by 3% on average, while Abbe numbers were about a quarter too high, and absorption near the edge was often only half the measured."}, "notes": ["The onsets share the error of HSE06's gap. In our tests on 80 compounds of Cu or Ag, HSE06 missed the measured gap by 0.35 eV on average, and was usually too narrow.", "Coordinates of k are in the reciprocal axes of the conventional cell."], "caution": "Some of these results are doubtful; see the notes after them.", "values": {"refractive_index_at_long_wavelengths": 3.61, "electronic_permittivity": 13.0, "refractive_index_at_589_nm": 4.39, "refractive_index_at_589_nm_by_polarisation": {"along a": 4.19, "along b": 4.38, "along c": 4.58}, "birefringence_at_long_wavelengths": 0.159, "birefringence_at_589_nm": 0.387, "abbe_number": null, "onset_of_direct_absorption_at_1_per_μm_eV": 1.06, "onset_above_band_gap_eV": 0.39, "onset_of_direct_absorption_at_10_per_μm_eV": 2.12, "direct_absorption_at_589_nm_per_μm": 9.6, "efficiency_of_an_ideal_solar_cell_0.5_μm_thick_by_direct_absorption_percent": 15.2}, "structure": {"origin_choice": 2, "cell": {"a": 4.511, "b": 10.222, "c": 20.12}, "sites": [["Mg", "8a", 0.125, 0.125, 0.125], ["Cu", "16g", 0.125, 0.125, 0.4972], ["P", "32h", 0.0159, 0.2876, 0.5761]], "relaxed_in": "r²SCAN", "starting_structure": "a guess, made by putting other elements into another crystal's structure, and relaxing or resizing it with learned potentials"}, "ground_state": {"method": "r²SCAN", "program": "dft", "energy_above_hull_meV_per_atom": 70, "magnetic_order": "none"}, "notes_on_the_results": {"notes": ["Every transition is moved up by 0.48 eV, which makes the least direct gap 0.92 eV, as in HSE06. The band gap in HSE06 is 0.67 eV, and without phonons nothing is absorbed between the two.", "The transition across r²SCAN's least direct gap, at a point near k = (0, 0.87, 0), is weak: its Kane energy 2|p|²/m is 0.33 eV, as a mean over polarisations (0.00 along a, 0.00 along b and 0.98 along c). The first transition at that point whose mean Kane energy is 1 eV or more lies 0.66 eV higher.", "Some polarisation reaches 1 per μm at 0.95 eV, and each has done so by 1.40 eV. But they don't all reach it at once until 1.57 eV. By axis, it is first reached at 1.02 eV along a, 1.40 eV along b and 0.95 eV along c.", "Up to 8 eV, the mean ε₂, smoothed by 0.1 eV, has a peak of 20 at 3.5 eV.", "Light of 589 nm lies above the direct gap, so the index there is the real part of a complex one, which we haven't tested and which can change fast with the wavelength. The mean index rises by 0.4736 from 656 to 486 nm, for an Abbe number of 7.2, which doesn't count, since the crystal absorbs at or near those wavelengths.", "Sunlight (AM1.5G) offers 61.1 mA/cm² above the band gap of 0.67 eV, of which a film 500 nm thick on a mirror, with no reflection at its front, absorbs 42.8 by direct transitions. With only the radiative loss of a perfect absorber with that gap, a film's efficiency would be 15.2%. That is as uncertain as the absorption near the edge.", "The shift exceeds the gap that it corrects, so the strength of the absorption near the edge is uncertain.", "The remaining notes are on the crystal's structure and ground state.", "In r²SCAN, a gap as narrow as this crystal's is often half the real one, or less."]}, "run_times": {"this_property": ["HSE06 single point with band energies, 3 runs (14 atoms, 96 k-points): from 32 s (bands at 3 k-points) to 50 s (bands at 14 k-points) on 16 vCPUs (Intel Xeon), summing to 2.2 min.", "r²SCAN single point with independent-particle optics (14 atoms, 160 k-points, 80-point k-mesh for the optics, 116 bands, k·p interpolation between the k-points): 61 s on 4 vCPUs (Intel Xeon).", "r²SCAN single point with independent-particle optics (14 atoms, 160 k-points, 1 k-point for the optics, 17 empty bands): 28 s on 4 vCPUs (Intel Xeon).", "Together these used 41 vCPU-minutes."]}}